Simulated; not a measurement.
{"formula": "Cr2O3", "space_group": "R-3c", "property": "the phonon spectrum, its stability, and the vibrational entropy and zero-point energy", "method": {"name": "harmonic phonons, starting from the crystal as relaxed in r²SCAN+U (U = 1 eV on Cr)", "program": "dft", "settings": {"functional": "r2SCAN+U"}, "run_in": "r²SCAN+U", "as_run": ["Harmonic phonons with r²SCAN+U, by frozen waves at 4 distinct wavevectors, interpolated by phonopy from a superlattice that is at least 9 Å across. The LO–TO splitting is from Born charges and ε∞ found by perturbation theory with PBEsol+U, on the crystal as relaxed in that."], "by_quantity": ["standard entropy: r²SCAN+U, harmonic, at 298 K", "heat capacity: r²SCAN+U, harmonic, at constant volume, at 298 K", "highest phonon at Γ without LO–TO splitting: r²SCAN+U, harmonic"], "in_general": "Force constants come from frozen waves, after relaxing the crystal again if the functional is another, and the LO–TO splitting from Born charges. Anharmonicity is left out, so a structure that heat keeps stable can have imaginary modes. Soft modes depend strongly on the cell, and therefore on the functional. Nine in ten simple crystals' entropies lie within 6% of measured ones (76 tests; CRC Handbook; Robie and Hemingway, 1995). The DFT code gives the forces and Born charges. Our own scripts find the force constants and frequencies at the calculated wavevectors. phonopy interpolates between them, and the scripts sum over its modes."}, "notes": ["Dispersion: every mode's frequency in cm⁻¹ along three lines from Γ, in the reciprocal axes of the conventional cell, up to the wave that doubles the primitive cell. A point with * is interpolated. At ζ = 0 the modes have the field of a long wave along that line. On a superlattice under 10 Å across, a low mode with * can be off by half or more, as one was in HfVGe."], "structure": {"cell": {"a": 4.966, "c": 13.635}, "sites": [["Cr", "12c", 0, 0, 0.1525], ["O", "18e", 0.3057, 0, 0.25]], "relaxed_in": "r²SCAN+U (U = 1 eV on Cr)", "starting_structure": "a measured one from the Crystallography Open Database"}, "values": {"has_no_imaginary_phonon_by_r²SCAN+U": true, "lowest_optical_phonon_at_Γ_(negative_if_imaginary)_by_r²SCAN+U_in_cm⁻¹": 259, "highest_phonon_at_Γ_without_the_LO_shift_by_r²SCAN+U_in_cm⁻¹": 678, "lowest_phonon_among_the_waves_that_double_the_cell_(negative_if_imaginary)_by_r²SCAN+U_in_cm⁻¹": 154, "most_imaginary_phonon_(negative_or_0_if_there_is_none)_by_r²SCAN+U_in_cm⁻¹": 0, "top_of_the_phonon_spectrum_by_r²SCAN+U_in_cm⁻¹": 704, "mean_phonon_frequency_by_r²SCAN+U_in_cm⁻¹": 427, "ratio_of_the_lowest_phonon_gap's_upper_edge_to_its_lower_(1_if_there_is_no_gap)_by_r²SCAN+U": 1.09, "zero-point_energy_by_r²SCAN+U_in_meV_per_atom": 79.4, "vibrational_entropy_at_298_K_by_r²SCAN+U_in_J/(K·mol_of_atoms)": 13.3, "harmonic_heat_capacity_at_298_K_by_r²SCAN+U_in_J/(K·mol_of_atoms)": 17.5}, "notes_on_the_results": {"notes": ["Harmonic phonons with r²SCAN+U, by frozen waves at 4 distinct wavevectors, interpolated by phonopy from a superlattice that is at least 9 Å across. The LO–TO splitting is from Born charges and ε∞ found by perturbation theory with PBEsol+U, on the crystal as relaxed in that.", "Stability: no mode is imaginary at the wavevectors that were calculated, and the interpolation finds none between them, though it can miss a weak instability to a uniform strain.", "At Γ the optical modes are at 259, 299 (×2), 299, 303 (×2), 352 (×2), 396 (×2), 408, 428, 445 (×2), 458, 519 (×2), 527, 531 (×2), 539, 602 (×2), 612 (×2), 626 and 678 cm⁻¹. That is without the field of a longitudinal wave, with which the highest is 704 cm⁻¹. No mode elsewhere is higher.", "On the zone's boundary, where a wave doubles the cell, the lowest mode at each point is 154 cm⁻¹ at q = (0, 1/2, 1), 175 cm⁻¹ at q = (1/2, 0, 1/2) and 187 cm⁻¹ at q = (0, 0, 3/2). The softest has 71% of its kinetic energy on Cr and 29% on O. Here q is in the reciprocal axes of the conventional cell.", "Branches, with each element's share of their kinetic energy: 18 from 0 to 468 cm⁻¹ (60% Cr, 40% O); 12 from 509 to 704 cm⁻¹ (90% O, 10% Cr). The gap between them is 41 cm⁻¹ wide, and the frequency of its upper edge is 1.09 times that of its lower edge.", "The mean frequency is 427 cm⁻¹. By element it is 317 for Cr and 501 for O. At 298 K the root-mean-square displacement along one axis, averaged over all directions, is 0.051 Å for Cr and 0.062 Å for O. On a superlattice under 10 Å across they may be off by 5% or more, since it has few of the long waves on which they rest.", "The zero-point energy is 79.4 meV per atom, and the vibrational free energy, with it, is 64 meV per atom at 298 K, −2 at 600 K and −143 at 1000 K. At 298 K the entropy is 13.3 and the heat capacity at constant volume 17.5 J/(K·mol of atoms), which is 70% of 3R. These leave out anharmonicity, thermal expansion and the spins' part.", "Along (ζ, 0, 0), ζ = 0: 0 (×3), 259, 299 (×3), 303, 303, 352 (×2), 396 (×2), 408, 428, 445, 445, 458, 519 (×2), 527, 531, 539, 587, 602 (×2), 612, 626, 678, 704; ζ = 3/4*: 146, 154, 219, 228, 242, 246, 270, 304, 315, 340, 348, 370, 403, 413, 419, 430, 451, 460, 516, 523, 533, 536, 565, 591, 593, 603, 619, 634, 687, 688; ζ = 3/2: 154, 176, 217, 222, 244, 248, 252, 253, 286, 329, 388, 393, 397, 400, 436, 441, 450, 454, 520, 524, 526, 560, 561, 566, 573, 577, 644, 648, 657, 686.", "Along (ζ, ζ, 0), ζ = 0: as above; ζ = 1/3*: 180, 188, 203, 205, 222, 246, 260, 283, 332, 341, 356, 367, 391, 409, 419, 433, 463, 466, 519, 524, 536, 536, 567, 569, 577, 577, 646, 652, 674, 683; ζ = 1/2: 154, 176, 217, 222, 244, 248, 252, 253, 286, 329, 388, 393, 397, 400, 436, 441, 450, 454, 520, 524, 526, 560, 561, 566, 573, 577, 644, 648, 657, 686.", "Along (0, 0, ζ), ζ = 0: 0 (×3), 259, 299 (×3), 303 (×2), 352 (×2), 396 (×2), 421, 428, 445 (×2), 458, 519 (×2), 531 (×2), 539, 602 (×2), 612 (×2), 626, 678, 688; ζ = 3/4*: 101 (×2), 151, 258, 258 (×2), 287, 312 (×2), 368 (×2), 379, 397 (×2), 420, 441 (×2), 453, 518 (×2), 535 (×2), 561, 603 (×2), 611 (×2), 617, 692, 693; ζ = 3/2: 187 (×4), 245 (×2), 303 (×2), 342 (×4), 425 (×4), 429 (×2), 527 (×4), 597 (×2), 606 (×4), 699 (×2)."]}, "run_times": {"this_calculation": ["r²SCAN+U single point (10 atoms, 200 k-points, spin-polarised): 49 s on 4 vCPUs (Intel Xeon).", "r²SCAN+U single point, 25 runs (spin-polarised): from 28 s (10 atoms, 200 k-points) to 3.2 min (20 atoms, 100 k-points) on 16 vCPUs (Intel Xeon), summing to 41 min.", "PBEsol+U single point, 2 runs (10 atoms, spin-polarised): 13 s (98 k-points) and 21 s (432 k-points) on 4 vCPUs (Intel Xeon).", "PBEsol+U relaxation (10 atoms, 98 k-points, spin-polarised, 5 steps): 22 s on 4 vCPUs (Intel Xeon).", "PBEsol+U single point with band energies, 3 runs (10 atoms, 432 k-points, spin-polarised): from 27 s (bands at 31 k-points) to 89 s (bands at 92 k-points) on 4 vCPUs (Intel Xeon), summing to 2.6 min.", "PBEsol+U DFPT permittivity and Born charges with their ground state (10 atoms, 196 k-points, spin-polarised): 1.9 min on 16 vCPUs (Intel Xeon).", "phonopy, phonon spectrum and thermal properties from given force constants (10 atoms): 4 s on 4 vCPUs (AMD EPYC).", "phonopy, phonon dispersion from given force constants (10 atoms): 2 s on 4 vCPUs (AMD EPYC).", "Together these used 12 vCPU-hours."]}}